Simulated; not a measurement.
{"formula": "Na2ZrSe3", "space_group": "C2/m", "property": "band gap under pressure", "method": {"name": "r²SCAN, from cells of slightly less and more volume with the shape and atoms relaxed, at 0 K", "program": "dft", "known_error": "In our tests of r²SCAN on nine mostly stiff crystals without moments, the gap's dE/d ln V was on average 1.0 eV from the measured one and its dE/dP 7 meV per GPa, though a soft crystal's error per GPa can be many times that."}, "notes": ["The remaining notes are on the crystal's structure and ground state.", "The gap in r²SCAN is typically 20 to 30% too narrow, by our tests."], "structure": {"cell": {"a": 6.955, "b": 12.061, "c": 7.247, "beta": 108.88}, "sites": [["Na", "2a", 0, 0, 0], ["Na", "2d", 0, 0.5, 0.5], ["Na", "4g", 0, 0.3425, 0], ["Zr", "4h", 0, 0.1686, 0.5], ["Se", "4i", 0.2157, 0, 0.7238], ["Se", "8j", 0.244, 0.1801, 0.2747]], "relaxed_in": "r²SCAN", "starting_structure": "a measured one from the Crystallography Open Database"}, "values": {"gap_slope_with_pressure_meV_per_GPa": -46.1, "gap_slope_with_log_volume_eV": 1.79, "least_direct_gap_slope_with_log_volume_eV": 1.32, "hydrostatic_bulk_modulus_GPa": 38.8}, "ground_state": {"method": "r²SCAN", "program": "dft", "energy_above_hull_meV_per_atom": 0, "band_gap_eV": 1.69, "magnetic_order": "none"}, "notes_on_the_results": {"notes": ["With 2% less and more volume (steps of 0.02 in ln V), and the shape and atoms relaxed, the pressure changes by +0.81 and −0.74 GPa, which is a bulk modulus of 38.8 GPa. Each 1% of volume changes a by 0.28%, b by 0.28% and c by 0.43%, and the angles too.", "The r²SCAN gap changes by −36 meV when squeezed and by +35 meV when stretched, so dE/d ln V is 1.79 eV and dE/dP is −46.1 meV per GPa.", "The least direct gap changes by −26 meV when squeezed and by +26 meV when stretched, so its dE/d ln V is 1.32 eV and its dE/dP is −34.1 meV per GPa."]}, "run_times": {"this_property": ["r²SCAN relaxation in a fixed cell, 7 runs (12 atoms, 135 k-points): from 9 s (1 step) to 24 s (4 steps) on 16 vCPUs (AMD EPYC), summing to 2.2 min.", "r²SCAN single point with band energies, 3 runs (12 atoms, 36 k-points, bands at 45 k-points): 18 to 27 s each on 4 vCPUs (AMD EPYC), summing to 63 s.", "Together these used 40 vCPU-minutes."]}}